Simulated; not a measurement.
{"series": "Monolayers of α-In₂Se₃'s type, with Te–X–Se–X–Te from the bottom", "what_changes": "the element X", "about": "These values are gathered from the members' own records, and the series may have further members that aren't given here. A pair of members is compared in the methods that have both. The methods disagree on it if two put it in opposite orders, each by more than any stated margin, and it's otherwise too close to tell if one is within that margin. Signs are counted likewise. A percentage is null where the mean size is within the margin. Agreement between methods doesn't show that they're right.", "quantities": [{"quantity": "the size of the polarisation, in pC/m", "methods_and_checks": ["Plane-wave PAW DFT in VASP, for free-standing layers with static nuclei, each in its method's own structure. Any values in HSE06 or the RPA are instead single points on the r²SCAN+rVV10 structures. Each layer's type of structure is assumed, and it may never have been made in that form. The cell is hexagonal, with 5 atoms. In the polar form the planes are stacked as AbBcA from the bottom, so that the lower metal is fourfold and the upper one sixfold, and reversal swaps those. The polar shift is the middle anion's height over the metals' mean. A metal counts as sixfold if its second distance to that anion is under 1.38 times its first, unless both metals' are over 1.3 times and they have slid over 0.3 of the lattice constant from the stacking AbCaB. The barrier is the top of the path over the polar form, with that form's lattice held. Polarisations, energies and gaps weren't checked against measurements. r²SCAN+rVV10's polar displacements are 21% off those measured in bulk crystals."], "members": [{"member": "Al₂SeTe₂ (Te–Al–Se–Al–Te from the bottom)", "note": "Its own record lists a doubt.", "r²SCAN+rVV10": 13.49, "r²SCAN": 13.28, "PBEsol": 12.62, "LDA": 12.81, "HSE06": 13.52}, {"member": "Ga₂SeTe₂ (Te–Ga–Se–Ga–Te from the bottom)", "note": "In r²SCAN+rVV10 and r²SCAN it's unstable, and is left out. In r²SCAN+rVV10, r²SCAN, PBEsol and LDA another form lies lower. In PBEsol and LDA its path has a deeper well, and so a climb that is greater than the barrier. In r²SCAN+rVV10, r²SCAN, PBEsol and LDA its energies are single points with 18×18 k-points, which is finer than in most cases. Its own record lists a doubt.", "PBEsol": 7.86, "LDA": 8.13}, {"member": "In₂SeTe₂ (Te–In–Se–In–Te from the bottom)", "note": "In PBEsol and LDA its energies are single points with 18×18 k-points, which is finer than in most cases. Its own record lists a doubt.", "r²SCAN+rVV10": 9.93, "r²SCAN": 9.68, "PBEsol": 9.02, "LDA": 9.3, "HSE06": 10.14}], "agreement": {"margin": 0.1, "all methods": {"on_each_member's_sign": {"agree": 3, "disagree": 0}, "on_each_pair's_order": {"agree": 3, "disagree": 0}}, "LDA against PBEsol": {"on_each_member's_sign": {"agree": 3, "disagree": 0}, "on_each_pair's_order": {"agree": 3, "disagree": 0}, "mean_difference": 0.247, "mean_absolute_difference_as_percent_of_the_mean_size": 2.5, "mean_absolute_difference_in_changes_between_members_as_percent_of_their_mean_size": 1.9}, "r²SCAN+rVV10 against PBEsol": {"on_each_member's_sign": {"agree": 2, "disagree": 0}, "on_each_pair's_order": {"agree": 1, "disagree": 0}, "mean_difference": 0.89, "mean_absolute_difference_as_percent_of_the_mean_size": 8.2, "mean_absolute_difference_in_changes_between_members_as_percent_of_their_mean_size": 1.1}, "r²SCAN against PBEsol": {"on_each_member's_sign": {"agree": 2, "disagree": 0}, "on_each_pair's_order": {"agree": 1, "disagree": 0}, "mean_difference": 0.66, "mean_absolute_difference_as_percent_of_the_mean_size": 6.1, "mean_absolute_difference_in_changes_between_members_as_percent_of_their_mean_size": 0.0}, "HSE06 against PBEsol": {"on_each_member's_sign": {"agree": 2, "disagree": 0}, "on_each_pair's_order": {"agree": 1, "disagree": 0}, "mean_difference": 1.01, "mean_absolute_difference_as_percent_of_the_mean_size": 9.3, "mean_absolute_difference_in_changes_between_members_as_percent_of_their_mean_size": 6.1}}}, {"quantity": "the barrier to uniform reversal with the lattice held, in meV per cell", "methods_and_checks": ["Plane-wave PAW DFT in VASP, for free-standing layers with static nuclei, each in its method's own structure. Any values in HSE06 or the RPA are instead single points on the r²SCAN+rVV10 structures. Each layer's type of structure is assumed, and it may never have been made in that form. The cell is hexagonal, with 5 atoms. In the polar form the planes are stacked as AbBcA from the bottom, so that the lower metal is fourfold and the upper one sixfold, and reversal swaps those. The polar shift is the middle anion's height over the metals' mean. A metal counts as sixfold if its second distance to that anion is under 1.38 times its first, unless both metals' are over 1.3 times and they have slid over 0.3 of the lattice constant from the stacking AbCaB. The barrier is the top of the path over the polar form, with that form's lattice held. Polarisations, energies and gaps weren't checked against measurements. r²SCAN+rVV10's polar displacements are 21% off those measured in bulk crystals."], "members": [{"member": "Al₂SeTe₂ (Te–Al–Se–Al–Te from the bottom)", "note": "Its own record lists a doubt.", "r²SCAN+rVV10": 114.87, "r²SCAN": 86.97, "PBEsol": 169.51, "LDA": 164.23, "HSE06": 116.23}, {"member": "Ga₂SeTe₂ (Te–Ga–Se–Ga–Te from the bottom)", "note": "In r²SCAN+rVV10 and r²SCAN it's unstable, and is left out. In r²SCAN+rVV10, r²SCAN, PBEsol and LDA another form lies lower. In PBEsol and LDA its path has a deeper well, and so a climb that is greater than the barrier. In r²SCAN+rVV10, r²SCAN, PBEsol and LDA its energies are single points with 18×18 k-points, which is finer than in most cases. Its own record lists a doubt.", "PBEsol": 5.14, "LDA": 10.2}, {"member": "In₂SeTe₂ (Te–In–Se–In–Te from the bottom)", "note": "In PBEsol and LDA its energies are single points with 18×18 k-points, which is finer than in most cases. Its own record lists a doubt.", "r²SCAN+rVV10": 104.4, "r²SCAN": 99.8, "PBEsol": 113.84, "LDA": 100.35, "HSE06": 111.08}], "agreement": {"margin": 0.5, "all methods": {"on_each_member's_sign": {"agree": 3, "disagree": 0}, "on_each_pair's_order": {"agree": 2, "disagree": 1}}, "LDA against PBEsol": {"on_each_member's_sign": {"agree": 3, "disagree": 0}, "on_each_pair's_order": {"agree": 3, "disagree": 0}, "mean_difference": -4.57, "mean_absolute_difference_as_percent_of_the_mean_size": 8.3, "mean_absolute_difference_in_changes_between_members_as_percent_of_their_mean_size": 11.3}, "r²SCAN+rVV10 against PBEsol": {"on_each_member's_sign": {"agree": 2, "disagree": 0}, "on_each_pair's_order": {"agree": 1, "disagree": 0}, "mean_difference": -32.0, "mean_absolute_difference_as_percent_of_the_mean_size": 22.6, "mean_absolute_difference_in_changes_between_members_as_percent_of_their_mean_size": 81.2}, "r²SCAN against PBEsol": {"on_each_member's_sign": {"agree": 2, "disagree": 0}, "on_each_pair's_order": {"agree": 0, "disagree": 1}, "mean_difference": -48.3, "mean_absolute_difference_as_percent_of_the_mean_size": 34.1, "mean_absolute_difference_in_changes_between_members_as_percent_of_their_mean_size": 123.0}, "HSE06 against PBEsol": {"on_each_member's_sign": {"agree": 2, "disagree": 0}, "on_each_pair's_order": {"agree": 1, "disagree": 0}, "mean_difference": -28.0, "mean_absolute_difference_as_percent_of_the_mean_size": 19.8, "mean_absolute_difference_in_changes_between_members_as_percent_of_their_mean_size": 90.7}}}, {"quantity": "the energy with sixfold metals and the middle anion centred (AbCaB) over the polar form's, on that form's lattice, in meV per cell", "methods_and_checks": ["Plane-wave PAW DFT in VASP, for free-standing layers with static nuclei, each in its method's own structure. Any values in HSE06 or the RPA are instead single points on the r²SCAN+rVV10 structures. Each layer's type of structure is assumed, and it may never have been made in that form. The cell is hexagonal, with 5 atoms. In the polar form the planes are stacked as AbBcA from the bottom, so that the lower metal is fourfold and the upper one sixfold, and reversal swaps those. The polar shift is the middle anion's height over the metals' mean. A metal counts as sixfold if its second distance to that anion is under 1.38 times its first, unless both metals' are over 1.3 times and they have slid over 0.3 of the lattice constant from the stacking AbCaB. The barrier is the top of the path over the polar form, with that form's lattice held. Polarisations, energies and gaps weren't checked against measurements. r²SCAN+rVV10's polar displacements are 21% off those measured in bulk crystals."], "members": [{"member": "Al₂SeTe₂ (Te–Al–Se–Al–Te from the bottom)", "note": "Its own record lists a doubt.", "r²SCAN+rVV10": 610.79, "r²SCAN": 668.22, "PBEsol": 419.85, "LDA": 408.99, "HSE06": 640.51}, {"member": "Ga₂SeTe₂ (Te–Ga–Se–Ga–Te from the bottom)", "note": "In r²SCAN+rVV10 and r²SCAN it's unstable, and is left out. In r²SCAN+rVV10, r²SCAN, PBEsol and LDA another form lies lower. In PBEsol and LDA its path has a deeper well, and so a climb that is greater than the barrier. In r²SCAN+rVV10, r²SCAN, PBEsol and LDA its energies are single points with 18×18 k-points, which is finer than in most cases. Its own record lists a doubt.", "PBEsol": 547.09, "LDA": 508.74}, {"member": "In₂SeTe₂ (Te–In–Se–In–Te from the bottom)", "note": "In PBEsol and LDA its energies are single points with 18×18 k-points, which is finer than in most cases. Its own record lists a doubt.", "r²SCAN+rVV10": 341.9, "r²SCAN": 419.43, "PBEsol": 310.04, "LDA": 275.26, "HSE06": 466.27}], "agreement": {"margin": 0.5, "all methods": {"on_each_member's_sign": {"agree": 3, "disagree": 0}, "on_each_pair's_order": {"agree": 3, "disagree": 0}}, "LDA against PBEsol": {"on_each_member's_sign": {"agree": 3, "disagree": 0}, "on_each_pair's_order": {"agree": 3, "disagree": 0}, "mean_difference": -28.0, "mean_absolute_difference_as_percent_of_the_mean_size": 6.6, "mean_absolute_difference_in_changes_between_members_as_percent_of_their_mean_size": 11.6}, "r²SCAN+rVV10 against PBEsol": {"on_each_member's_sign": {"agree": 2, "disagree": 0}, "on_each_pair's_order": {"agree": 1, "disagree": 0}, "mean_difference": 111.0, "mean_absolute_difference_as_percent_of_the_mean_size": 30.5, "mean_absolute_difference_in_changes_between_members_as_percent_of_their_mean_size": 144.9}, "r²SCAN against PBEsol": {"on_each_member's_sign": {"agree": 2, "disagree": 0}, "on_each_pair's_order": {"agree": 1, "disagree": 0}, "mean_difference": 179.0, "mean_absolute_difference_as_percent_of_the_mean_size": 49.0, "mean_absolute_difference_in_changes_between_members_as_percent_of_their_mean_size": 126.6}, "HSE06 against PBEsol": {"on_each_member's_sign": {"agree": 2, "disagree": 0}, "on_each_pair's_order": {"agree": 1, "disagree": 0}, "mean_difference": 188.0, "mean_absolute_difference_as_percent_of_the_mean_size": 51.6, "mean_absolute_difference_in_changes_between_members_as_percent_of_their_mean_size": 58.7}}}, {"quantity": "the polar shift, in Å", "methods_and_checks": ["Plane-wave PAW DFT in VASP, for free-standing layers with static nuclei, each in its method's own structure. Any values in HSE06 or the RPA are instead single points on the r²SCAN+rVV10 structures. Each layer's type of structure is assumed, and it may never have been made in that form. The cell is hexagonal, with 5 atoms. In the polar form the planes are stacked as AbBcA from the bottom, so that the lower metal is fourfold and the upper one sixfold, and reversal swaps those. The polar shift is the middle anion's height over the metals' mean. A metal counts as sixfold if its second distance to that anion is under 1.38 times its first, unless both metals' are over 1.3 times and they have slid over 0.3 of the lattice constant from the stacking AbCaB. The barrier is the top of the path over the polar form, with that form's lattice held. Polarisations, energies and gaps weren't checked against measurements. r²SCAN+rVV10's polar displacements are 21% off those measured in bulk crystals."], "members": [{"member": "Al₂SeTe₂ (Te–Al–Se–Al–Te from the bottom)", "note": "Its own record lists a doubt.", "r²SCAN+rVV10": 0.394, "r²SCAN": 0.393, "PBEsol": 0.419, "LDA": 0.417}, {"member": "Ga₂SeTe₂ (Te–Ga–Se–Ga–Te from the bottom)", "note": "In r²SCAN+rVV10 and r²SCAN it's unstable, and is left out. In r²SCAN+rVV10, r²SCAN, PBEsol and LDA another form lies lower. In PBEsol and LDA its path has a deeper well, and so a climb that is greater than the barrier. In r²SCAN+rVV10, r²SCAN, PBEsol and LDA its energies are single points with 18×18 k-points, which is finer than in most cases. Its own record lists a doubt.", "PBEsol": 0.411, "LDA": 0.409}, {"member": "In₂SeTe₂ (Te–In–Se–In–Te from the bottom)", "note": "In PBEsol and LDA its energies are single points with 18×18 k-points, which is finer than in most cases. Its own record lists a doubt.", "r²SCAN+rVV10": 0.452, "r²SCAN": 0.453, "PBEsol": 0.472, "LDA": 0.471}], "agreement": {"margin": 0.01, "all methods": {"on_each_member's_sign": {"agree": 3, "disagree": 0}, "on_each_pair's_order": {"agree": 2, "disagree": 0, "too_close_to_tell": 1}}, "LDA against PBEsol": {"on_each_member's_sign": {"agree": 3, "disagree": 0}, "on_each_pair's_order": {"agree": 2, "disagree": 0, "too_close_to_tell": 1}, "mean_difference": -0.00167, "mean_absolute_difference_as_percent_of_the_mean_size": 0.4, "mean_absolute_difference_in_changes_between_members_as_percent_of_their_mean_size": 1.6}, "r²SCAN+rVV10 against PBEsol": {"on_each_member's_sign": {"agree": 2, "disagree": 0}, "on_each_pair's_order": {"agree": 1, "disagree": 0}, "mean_difference": -0.0225, "mean_absolute_difference_as_percent_of_the_mean_size": 5.1, "mean_absolute_difference_in_changes_between_members_as_percent_of_their_mean_size": 9.4}, "r²SCAN against PBEsol": {"on_each_member's_sign": {"agree": 2, "disagree": 0}, "on_each_pair's_order": {"agree": 1, "disagree": 0}, "mean_difference": -0.0225, "mean_absolute_difference_as_percent_of_the_mean_size": 5.1, "mean_absolute_difference_in_changes_between_members_as_percent_of_their_mean_size": 13.2}}}, {"quantity": "the gap, in eV", "methods_and_checks": ["Plane-wave PAW DFT in VASP, for free-standing layers with static nuclei, each in its method's own structure. Any values in HSE06 or the RPA are instead single points on the r²SCAN+rVV10 structures. Each layer's type of structure is assumed, and it may never have been made in that form. The cell is hexagonal, with 5 atoms. In the polar form the planes are stacked as AbBcA from the bottom, so that the lower metal is fourfold and the upper one sixfold, and reversal swaps those. The polar shift is the middle anion's height over the metals' mean. A metal counts as sixfold if its second distance to that anion is under 1.38 times its first, unless both metals' are over 1.3 times and they have slid over 0.3 of the lattice constant from the stacking AbCaB. The barrier is the top of the path over the polar form, with that form's lattice held. Polarisations, energies and gaps weren't checked against measurements. r²SCAN+rVV10's polar displacements are 21% off those measured in bulk crystals."], "members": [{"member": "Al₂SeTe₂ (Te–Al–Se–Al–Te from the bottom)", "note": "Its own record lists a doubt.", "r²SCAN+rVV10": 1.43, "r²SCAN": 1.494, "PBEsol": 1.032, "PBEsol with spin–orbit coupling": 0.742, "LDA": 0.979, "HSE06": 1.743}, {"member": "Ga₂SeTe₂ (Te–Ga–Se–Ga–Te from the bottom)", "note": "In r²SCAN+rVV10 and r²SCAN it's unstable, and is left out. In r²SCAN+rVV10, r²SCAN, PBEsol and LDA another form lies lower. In PBEsol and LDA its path has a deeper well, and so a climb that is greater than the barrier. In r²SCAN+rVV10, r²SCAN, PBEsol and LDA its energies are single points with 18×18 k-points, which is finer than in most cases. Its own record lists a doubt.", "PBEsol": 0.575, "PBEsol with spin–orbit coupling": 0.3, "LDA": 0.501}, {"member": "In₂SeTe₂ (Te–In–Se–In–Te from the bottom)", "note": "In PBEsol and LDA its energies are single points with 18×18 k-points, which is finer than in most cases. Its own record lists a doubt.", "r²SCAN+rVV10": 1.237, "r²SCAN": 1.266, "PBEsol": 0.891, "PBEsol with spin–orbit coupling": 0.653, "LDA": 0.854, "HSE06": 1.515}], "agreement": {"margin": 0.02, "all methods": {"on_each_member's_sign": {"agree": 3, "disagree": 0}, "on_each_pair's_order": {"agree": 3, "disagree": 0}}, "PBEsol with spin–orbit coupling against PBEsol": {"on_each_member's_sign": {"agree": 3, "disagree": 0}, "on_each_pair's_order": {"agree": 3, "disagree": 0}, "mean_difference": -0.268, "mean_absolute_difference_as_percent_of_the_mean_size": 32.1, "mean_absolute_difference_in_changes_between_members_as_percent_of_their_mean_size": 11.4}, "LDA against PBEsol": {"on_each_member's_sign": {"agree": 3, "disagree": 0}, "on_each_pair's_order": {"agree": 3, "disagree": 0}, "mean_difference": -0.0547, "mean_absolute_difference_as_percent_of_the_mean_size": 6.6, "mean_absolute_difference_in_changes_between_members_as_percent_of_their_mean_size": 8.1}, "r²SCAN+rVV10 against PBEsol": {"on_each_member's_sign": {"agree": 2, "disagree": 0}, "on_each_pair's_order": {"agree": 1, "disagree": 0}, "mean_difference": 0.372, "mean_absolute_difference_as_percent_of_the_mean_size": 38.7, "mean_absolute_difference_in_changes_between_members_as_percent_of_their_mean_size": 36.9}, "r²SCAN against PBEsol": {"on_each_member's_sign": {"agree": 2, "disagree": 0}, "on_each_pair's_order": {"agree": 1, "disagree": 0}, "mean_difference": 0.418, "mean_absolute_difference_as_percent_of_the_mean_size": 43.5, "mean_absolute_difference_in_changes_between_members_as_percent_of_their_mean_size": 61.7}, "HSE06 against PBEsol": {"on_each_member's_sign": {"agree": 2, "disagree": 0}, "on_each_pair's_order": {"agree": 1, "disagree": 0}, "mean_difference": 0.667, "mean_absolute_difference_as_percent_of_the_mean_size": 69.4, "mean_absolute_difference_in_changes_between_members_as_percent_of_their_mean_size": 61.7}}}]}